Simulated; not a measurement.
{"series": "Scattering at the faces of CuAl (space group C2/m), flat and bare", "what_changes": "the face", "about": "These values are gathered from the members' own records, and the series may have further members that aren't given here. A pair of members is compared in the methods that have both. The methods disagree on it if two put it in opposite orders, each by more than any stated margin, and it's otherwise too close to tell if one is within that margin. Signs are counted likewise. A percentage is null where the mean size is within the margin. Agreement between methods doesn't show that they're right.", "quantities": [{"quantity": "drift_lost", "methods_and_checks": ["Plane-wave PAW DFT in the DFT code gave the probabilities with which the face reflects each Bloch state at the Fermi level of a half-infinite crystal into each other one. Boltzmann's equation then gave what that costs a current along the face, with the crystal's own band velocities and one mean free path for all states. Nothing is fitted. Each face is flat, and was relaxed in r²SCAN in its smallest repeat. All methods share those structures. Faces and their endings were chosen by their geometry, and not by their energies. drift_lost is 0 for a face that keeps every electron's velocity along it, and 1 for a diffuse one, and it passes 1 where electrons are turned back. One minus it is the specularity that gives a thick film the same resistivity under Fuchs' boundary condition on this crystal's own Fermi surface. That isn't the one that the free-electron formula would fit, nor the share that keeps its wavevector. The added resistivity times the thickness is for one such face on a film that is much thicker than the mean free path, and doesn't depend on that path. Both are means over the current's directions in the face, unless one is named. A point defect's cross-section is the rise in drift_lost over the flat bare face's, times the area for each defect. The atoms are frozen. Left out are roughness on scales beyond the cell, any conduction by surface states or by a covering layer itself, collisions while an electron lingers at the face, and a thin film's own quantised bands. This method missed its lab check. The main method differed from 14 measured rises in resistivity of thin single-crystal films, of 6 elemental metals, by a factor of 1.8 on average (all too low), with a guessed roughness or cover and the other face diffuse. In the one magnet it was over fourfold too low. It differed from 12 measured effects of covering or roughening a face by a factor of 2.0 on average, and on differences between one metal's covers did hardly better than predicting none. Nearly all of those measurements are from one laboratory. No compound has a firm check. Earlier calculations of scattering at faces missed too. For adsorbates in eight small cells, a cutoff of 570 eV, a thicker slab and a denser self-consistent mesh each moved drift_lost by at most 1.5%, four times the summed k-points by at most 3% (but one bare face's by 7%), and a deeper and finer relaxation by at most 6%. Cells 1.5 times as wide moved it by at most 3% for four rough faces and by +13% for an oxidised one, and raised four lone adsorbates' cross-sections by 0 to 23%. A smearing of 0.2 eV can itself change a face's reflections. Quantum wave packets, in tight-binding models fitted to DFT, were run on wide unrelaxed films 4 to 10 nm thick, with a lifetime of 15 fs. Their rise over the bulk's resistivity was the following multiple of this model's for the same finite film: 1.07 to 1.4 for rough Cu(111) and Cu(100), 1.4 to 1.6 for rough Rh(111), 1.6 to 2.4 for rough Mo(100), 0.8 to 0.9 for flat Cu(111), 1.2 to 1.3 for flat Rh(111), and 1.6 to 1.9 for flat Mo(100). On flat Cu(100) they gave a rise of 2 to 4%, where this model gives under 0.5%."], "members": [{"member": "CuAl(001), ending in Al that lies 0.22 Å above the next layer, of Al (cut 1)", "note": "In this cell the flat bare face is unreconstructed, though in a wider one it reconstructs, and its drift_lost in r²SCAN is then 0.57 at the Fermi level.", "r²SCAN": 0.447, "PBEsol": 0.462, "LAK": 0.44}, {"member": "CuAl(001), ending in Cu that lies 1.33 Å above the next layer, of Al and Cu", "r²SCAN": 0.453, "PBEsol": 0.471, "LAK": 0.445}, {"member": "CuAl(20-1), ending in Al that lies 0.51 Å above the next layer, of Al (cut 1)", "r²SCAN": 0.674, "PBEsol": 0.661, "LAK": 0.676}, {"member": "CuAl(20-1), ending in Cu that lies 0.84 Å above the next layer, of Al", "r²SCAN": 0.692, "PBEsol": 0.68, "LAK": 0.697}, {"member": "CuAl(100), ending in Al and Cu", "r²SCAN": 0.29, "PBEsol": 0.3, "LAK": 0.282}, {"member": "CuAl(100), ending in Cu that lies 0.14 Å above the next layer, of Al", "r²SCAN": 0.257, "PBEsol": 0.257, "LAK": 0.253}], "agreement": {"margin": 0.02, "all methods": {"on_each_member's_sign": {"agree": 6, "disagree": 0}, "on_each_pair's_order": {"agree": 13, "disagree": 0, "too_close_to_tell": 2}}, "PBEsol against r²SCAN": {"on_each_member's_sign": {"agree": 6, "disagree": 0}, "on_each_pair's_order": {"agree": 13, "disagree": 0, "too_close_to_tell": 2}, "mean_difference": 0.003, "mean_absolute_difference_as_percent_of_the_mean_size": 2.4, "mean_absolute_difference_in_changes_between_members_as_percent_of_their_mean_size": 7.4}, "LAK against r²SCAN": {"on_each_member's_sign": {"agree": 6, "disagree": 0}, "on_each_pair's_order": {"agree": 13, "disagree": 0, "too_close_to_tell": 2}, "mean_difference": -0.00333, "mean_absolute_difference_as_percent_of_the_mean_size": 1.2, "mean_absolute_difference_in_changes_between_members_as_percent_of_their_mean_size": 2.9}}}, {"quantity": "one face's added resistivity times the film's thickness, in µΩ cm nm", "methods_and_checks": ["Plane-wave PAW DFT in the DFT code gave the probabilities with which the face reflects each Bloch state at the Fermi level of a half-infinite crystal into each other one. Boltzmann's equation then gave what that costs a current along the face, with the crystal's own band velocities and one mean free path for all states. Nothing is fitted. Each face is flat, and was relaxed in r²SCAN in its smallest repeat. All methods share those structures. Faces and their endings were chosen by their geometry, and not by their energies. drift_lost is 0 for a face that keeps every electron's velocity along it, and 1 for a diffuse one, and it passes 1 where electrons are turned back. One minus it is the specularity that gives a thick film the same resistivity under Fuchs' boundary condition on this crystal's own Fermi surface. That isn't the one that the free-electron formula would fit, nor the share that keeps its wavevector. The added resistivity times the thickness is for one such face on a film that is much thicker than the mean free path, and doesn't depend on that path. Both are means over the current's directions in the face, unless one is named. A point defect's cross-section is the rise in drift_lost over the flat bare face's, times the area for each defect. The atoms are frozen. Left out are roughness on scales beyond the cell, any conduction by surface states or by a covering layer itself, collisions while an electron lingers at the face, and a thin film's own quantised bands. This method missed its lab check. The main method differed from 14 measured rises in resistivity of thin single-crystal films, of 6 elemental metals, by a factor of 1.8 on average (all too low), with a guessed roughness or cover and the other face diffuse. In the one magnet it was over fourfold too low. It differed from 12 measured effects of covering or roughening a face by a factor of 2.0 on average, and on differences between one metal's covers did hardly better than predicting none. Nearly all of those measurements are from one laboratory. No compound has a firm check. Earlier calculations of scattering at faces missed too. For adsorbates in eight small cells, a cutoff of 570 eV, a thicker slab and a denser self-consistent mesh each moved drift_lost by at most 1.5%, four times the summed k-points by at most 3% (but one bare face's by 7%), and a deeper and finer relaxation by at most 6%. Cells 1.5 times as wide moved it by at most 3% for four rough faces and by +13% for an oxidised one, and raised four lone adsorbates' cross-sections by 0 to 23%. A smearing of 0.2 eV can itself change a face's reflections. Quantum wave packets, in tight-binding models fitted to DFT, were run on wide unrelaxed films 4 to 10 nm thick, with a lifetime of 15 fs. Their rise over the bulk's resistivity was the following multiple of this model's for the same finite film: 1.07 to 1.4 for rough Cu(111) and Cu(100), 1.4 to 1.6 for rough Rh(111), 1.6 to 2.4 for rough Mo(100), 0.8 to 0.9 for flat Cu(111), 1.2 to 1.3 for flat Rh(111), and 1.6 to 1.9 for flat Mo(100). On flat Cu(100) they gave a rise of 2 to 4%, where this model gives under 0.5%."], "members": [{"member": "CuAl(001), ending in Al that lies 0.22 Å above the next layer, of Al (cut 1)", "note": "In this cell the flat bare face is unreconstructed, though in a wider one it reconstructs, and its drift_lost in r²SCAN is then 0.57 at the Fermi level.", "r²SCAN": 10.48, "PBEsol": 10.72, "LAK": 10.34}, {"member": "CuAl(001), ending in Cu that lies 1.33 Å above the next layer, of Al and Cu", "r²SCAN": 10.61, "PBEsol": 10.93, "LAK": 10.45}, {"member": "CuAl(20-1), ending in Al that lies 0.51 Å above the next layer, of Al (cut 1)", "r²SCAN": 16.07, "PBEsol": 15.51, "LAK": 16.34}, {"member": "CuAl(20-1), ending in Cu that lies 0.84 Å above the next layer, of Al", "r²SCAN": 16.49, "PBEsol": 15.95, "LAK": 16.84}, {"member": "CuAl(100), ending in Al and Cu", "r²SCAN": 5.91, "PBEsol": 6.03, "LAK": 5.78}, {"member": "CuAl(100), ending in Cu that lies 0.14 Å above the next layer, of Al", "r²SCAN": 5.25, "PBEsol": 5.18, "LAK": 5.19}], "agreement": {"margin": 0.3, "all methods": {"on_each_member's_sign": {"agree": 6, "disagree": 0}, "on_each_pair's_order": {"agree": 14, "disagree": 0, "too_close_to_tell": 1}}, "PBEsol against r²SCAN": {"on_each_member's_sign": {"agree": 6, "disagree": 0}, "on_each_pair's_order": {"agree": 14, "disagree": 0, "too_close_to_tell": 1}, "mean_difference": -0.0817, "mean_absolute_difference_as_percent_of_the_mean_size": 2.9, "mean_absolute_difference_in_changes_between_members_as_percent_of_their_mean_size": 8.0}, "LAK against r²SCAN": {"on_each_member's_sign": {"agree": 6, "disagree": 0}, "on_each_pair's_order": {"agree": 14, "disagree": 0, "too_close_to_tell": 1}, "mean_difference": 0.0217, "mean_absolute_difference_as_percent_of_the_mean_size": 1.7, "mean_absolute_difference_in_changes_between_members_as_percent_of_their_mean_size": 4.4}}}]}